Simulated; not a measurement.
{"material": "Ir on Ga₂AsSb(001)", "family": "semiconductors under one contact", "design": {"semiconductor": "Ga2AsSb", "face": "(001)", "contact": "Ir"}, "name": "Ir on Ga₂AsSb(001)", "semiconductor": "Ga2AsSb", "semiconductor_face": "(001)", "contact": "Ir", "contact_structure": "fcc", "contact_space_group": "Fm-3m", "spin": "none, so any magnetic order is left out", "terminating_element": null, "segregated_element": null, "method": "Periodic cells of alternating semiconductor and contact, each with two interfaces and its own orientation of the contact, which takes the strain. The learned potential PET-MAD chose each cell's endings and arrangement. Our DFT code then relaxed all but the semiconductor's middle in r²SCAN (PAW, 480 eV). A barrier joins r²SCAN's Fermi level to the bulk's HSE06 band edges through the electrostatic potential in that middle, with spin–orbit coupling in the valence edge. It and the interface energy are means of the cell's two interfaces. The interface energy is against the bulk semiconductor and the strained contact, whose strain energy is the learned potential's, at the chemical potentials given, which are in the middle of any range that is left free, and against the pure element for any added atoms. That with no reservoir has each cell at the potentials that favour it least, of those that the two crystals allow with the difference between the two mixed elements held as given. A relaxation has settled once its forces are under 0.12 eV/Å and the next step promises under 0.03 eV, or once they are under 0.35 eV/Å and two steps have gained under 0.03 eV.", "check_against_measurements": {"summary": "The calculated electron barriers were compared with 84 published values, for cleanly laid metals and a few silicides on 16 semiconductors, and their difference between two semiconductors under one contact was 0.42 eV off (root mean square), or 0.38 eV without two partly finished cases. Diamond, SiC, GaN and ZnO were then set aside, as their barriers had been 0.6 to 1.2 eV off in separate checks of changing the contact, and on the other eleven it was 0.30 eV off, against 0.58 eV for predicting none, with barriers that were 0.16 eV too low on average, and nearly 0.4 eV on ZnS, ZnTe and CdTe. The difference between two contacts on one III–V crystal was worse than predicting none, and so was that between two nitrides or other such compounds on Si or Ge. On Ge, counting a later comparison, six of the seven contacts that were calculated under 0.35 eV measure 0.49 to 0.60. The ordered alloys, InAs, GaSb, AlSb, AlP, BP, BAs, BeTe, CdSe, the polar faces of CdS, compound contacts on any of these but Si and Ge, hole barriers, interface energies and the effect of changing the face are unchecked.", "properties": {"electron barrier": {"bar": "missed, with an error in a change of 0.42 eV, against a bar of 0.40 and 1.50 for predicting no change, once two partly finished cases are counted", "least_change_taken_as_resolved": "0.45 eV"}}, "failed": {"a barrier's change between two contacts on one III–V crystal": "an error in a change of 0.22 eV, against a bar of 0.40 and 0.17 for predicting no change", "a barrier's change between two nitrides or other such compounds on Si or Ge": "an error in a change of 0.36 eV, against a bar of 0.40 and 0.26 for predicting no change"}}, "notes": ["arsenic's chemical potential is against its layers as r²SCAN relaxed them, which lie much further apart than in grey arsenic", "every interface is clean and at 0 K; the search lets the outer 3 to 4 Å of each crystal mix, which for a reactive metal can take up most or all of the contact, as that may be only 11 Å thick", "the search is short and can miss the lowest arrangement, and the barriers have no image lowering or band bending", "the k-mesh is shifted to leave out the zone's centre, so states at a band's very edge aren't sampled; a negative barrier means that the Fermi level lies in the band, and its size is rough", "VASP supplied the band edges' small steps from the k-mesh to the true extrema, and the spin–orbit shift", "the two mixed elements' chemical potentials differ as the energies of formation of GaAs and GaSb do, or as nearly as the contact allows", "Ga₂AsSb is an ordered crystal, which stands for the alloy with equal parts", "a parent compound's calculated gap is 0.2 to 0.4 eV too narrow, so this crystal's is probably narrower than the real alloy's"], "caution": "Some of these results are doubtful; see the notes after them.", "electron_barrier_eV": -0.21, "hole_barrier_eV": 0.63, "hse06_band_gap_eV": 0.41, "interface_energy_J_per_m2": 0.72, "interface_energy_with_no_reservoir_J_per_m2": 0.74, "values_are": "means over the cells", "cells_without_a_result": 0, "barrier_standard_error_eV": 0.17, "barrier_standard_error_is": "from the difference between a cell's two interfaces", "chemical_potentials_against_the_elements_eV": {"Ga": -0.2, "As": -0.63, "Sb": -0.2, "Ir": 0.0}, "cells": [{"contact_face": "(100)", "contact_strains_percent": [2.4, 2.4], "area_angstrom2": 69.7, "formula": "As16Ga33Ir61Sb16", "electron_barrier_eV": -0.21, "hole_barrier_eV": 0.63, "interface_energy_J_per_m2": 0.72, "rough_electron_barriers_at_the_semiconductors_upper_and_lower_faces_from_the_field_in_its_middle_eV": [-0.38, -0.04], "k_mesh": [4, 4, 1], "largest_force_eV_per_angstrom": 0.113, "relaxation_settled": true, "thickest_mixed_layer_angstrom": 1.9, "contact_atoms": 61, "contact_atoms_over_3.6_angstrom_from_the_semiconductors": 28, "structure_from_the_learned_potential": {"lattice_angstrom": [[8.351, 0.0, 0.0], [0.0, 8.351, 0.0], [-3.889, -1.217, 36.129]], "species": ["Ir", "Ir", "Ir", "Ir", "Ir", "Ir", "Ir", "Ir", "Ir", "Ga", "Ir", "Ir", "Ir", "Ga", "Ir", "Ga", "As", "Ga", "Ir", "Ir", "Ir", "Sb", "Sb", "Sb", "Sb", "Ga", "Ga", "Ga", "Ga", "Ga", "As", "As", "As", "As", "Ga", "Ga", "Ga", "Ga", "Sb", "Sb", "Sb", "Sb", "Ga", "Ga", "Ga", "Ga", "As", "As", "As", "As", "Ga", "Ga", "Ga", "Ga", "Sb", "Sb", "Sb", "Sb", "Ga", "Ga", "Ga", "Ga", "As", "As", "As", "As", "Ga", "Ga", "Ga", "Ga", "Sb", "Sb", "Sb", "Sb", "Ga", "Ga", "Ga", "Ga", "As", "As", "As", "Ir", "Ir", "Ir", "Ir", "Ir", "Ir", "Ir", "Ir", "Ir", "Ir", "Ir", "Ir", "Ir", "Ir", "Ir", "Ir", "Ir", "Ir", "Ir", "Ir", "Ir", "Ir", "Ir", "Ir", "Ir", "Ir", "Ir", "Ir", "Ir", "Ir", "Ir", "Ir", "Ir", "Ir", "Ir", "Ir", "Ir", "Ir", "Ir", "Ir", "Ir", "Ir", "Ir", "Ir", "Ir"], "cartesian_positions_angstrom": [[4.673, 6.829, -14.93], [4.628, 3.908, -15.005], [4.656, 1.196, -15.046], [7.361, 1.139, -15.03], [7.383, 3.921, -15.037], [1.807, 3.975, -14.924], [1.832, 6.729, -14.779], [7.317, 6.743, -14.954], [1.737, 1.289, -14.685], [3.293, 8.26, -13.187], [0.235, 5.319, -13.142], [0.189, 8.072, -13.037], [8.196, 2.48, -12.922], [3.801, 5.389, -13.163], [4.223, 2.439, -12.783], [6.095, 0.605, -12.796], [6.197, 3.927, -12.843], [2.022, 3.837, -12.184], [6.249, 6.433, -12.356], [2.154, 6.516, -11.697], [1.952, 1.422, -11.632], [8.12, 6.164, -10.535], [8.085, 2.04, -10.307], [4.448, 6.315, -10.369], [4.15, 2.077, -10.209], [1.995, 8.14, -9.863], [7.938, 8.237, -8.776], [8.304, 4.157, -8.744], [4.448, -0.023, -8.623], [4.197, 4.243, -8.725], [6.266, 8.351, -7.068], [6.258, 4.186, -7.31], [2.129, -0.028, -7.367], [2.073, 4.227, -7.393], [6.263, 6.186, -5.853], [6.267, 2.181, -5.859], [2.084, 6.237, -5.935], [2.086, 2.155, -5.97], [8.351, 6.264, -4.326], [0.0, 2.088, -4.326], [4.176, 6.264, -4.326], [4.176, 2.088, -4.326], [0.0, 0.0, -2.748], [0.0, 4.176, -2.748], [4.176, 0.0, -2.748], [4.176, 4.176, -2.748], [6.264, 8.351, -1.374], [6.264, 4.176, -1.374], [2.088, 0.0, -1.374], [2.088, 4.176, -1.374], [6.264, 6.264, 0.0], [6.264, 2.088, 0.0], [2.088, 6.264, 0.0], [2.088, 2.088, 0.0], [8.351, 6.264, 1.579], [0.0, 2.088, 1.579], [4.176, 6.264, 1.579], [4.176, 2.088, 1.579], [0.0, 0.0, 3.158], [0.0, 4.176, 3.158], [4.176, 0.0, 3.158], [4.176, 4.176, 3.158], [6.264, 8.351, 4.531], [6.264, 4.176, 4.531], [2.088, 0.0, 4.531], [2.088, 4.176, 4.531], [6.268, 6.218, 5.969], [6.261, 2.133, 5.946], [2.087, 6.22, 5.872], [2.068, 2.135, 5.905], [4.124, 2.706, 7.462], [4.098, 5.622, 7.462], [0.083, 5.645, 7.47], [0.032, 2.705, 7.491], [3.492, 5.529, 10.07], [0.696, 5.696, 10.082], [3.667, 2.699, 10.092], [0.553, 2.577, 10.112], [3.31, 8.319, 10.051], [6.509, 0.153, 10.111], [6.294, 5.296, 10.133], [2.074, 4.092, 11.539], [4.936, 6.958, 11.523], [7.66, 6.942, 11.727], [4.925, 1.318, 11.727], [2.095, 1.336, 11.735], [2.1, 6.948, 11.735], [4.906, 4.11, 11.757], [7.678, 4.107, 11.768], [7.683, 1.346, 11.867], [3.476, 5.503, 13.598], [0.736, 5.481, 13.614], [3.456, 2.735, 13.634], [0.718, 8.311, 13.64], [3.523, 8.309, 13.639], [6.287, 2.728, 13.636], [6.287, 5.552, 13.623], [0.771, 2.768, 13.67], [6.264, 8.285, 13.688], [4.876, 6.887, 15.495], [4.893, 4.137, 15.463], [4.89, 1.371, 15.516], [2.115, 6.905, 15.484], [2.126, 4.159, 15.56], [2.12, 1.322, 15.557], [7.691, 6.895, 15.502], [7.644, 4.133, 15.522], [7.67, 1.352, 15.516], [3.534, 5.522, 17.434], [3.515, 2.755, 17.43], [3.538, 8.286, 17.425], [0.674, 5.519, 17.428], [0.688, 2.739, 17.387], [0.694, 8.287, 17.394], [6.29, 5.525, 17.442], [6.294, 2.764, 17.457], [6.297, 8.282, 17.414], [2.089, 4.127, 19.289], [2.119, 1.327, 19.236], [2.13, 6.915, 19.257], [7.659, 4.156, 19.402], [7.615, 1.32, 19.34], [7.639, 6.917, 19.395], [4.885, 4.163, 19.322], [4.927, 1.331, 19.28], [4.938, 6.907, 19.349]]}, "structure_relaxed_in_r2scan": {"lattice_angstrom": [[8.351, 0.0, 0.0], [0.0, 8.351, 0.0], [-3.843, -1.251, 36.185]], "species": ["Ir", "Ir", "Ir", "Ir", "Ir", "Ir", "Ir", "Ir", "Ir", "Ga", "Ir", "Ir", "Ir", "Ga", "Ir", "Ga", "As", "Ga", "Ir", "Ir", "Ir", "Sb", "Sb", "Sb", "Sb", "Ga", "Ga", "Ga", "Ga", "Ga", "As", "As", "As", "As", "Ga", "Ga", "Ga", "Ga", "Sb", "Sb", "Sb", "Sb", "Ga", "Ga", "Ga", "Ga", "As", "As", "As", "As", "Ga", "Ga", "Ga", "Ga", "Sb", "Sb", "Sb", "Sb", "Ga", "Ga", "Ga", "Ga", "As", "As", "As", "As", "Ga", "Ga", "Ga", "Ga", "Sb", "Sb", "Sb", "Sb", "Ga", "Ga", "Ga", "Ga", "As", "As", "As", "Ir", "Ir", "Ir", "Ir", "Ir", "Ir", "Ir", "Ir", "Ir", "Ir", "Ir", "Ir", "Ir", "Ir", "Ir", "Ir", "Ir", "Ir", "Ir", "Ir", "Ir", "Ir", "Ir", "Ir", "Ir", "Ir", "Ir", "Ir", "Ir", "Ir", "Ir", "Ir", "Ir", "Ir", "Ir", "Ir", "Ir", "Ir", "Ir", "Ir", "Ir", "Ir", "Ir", "Ir", "Ir"], "cartesian_positions_angstrom": [[4.62, 6.848, -14.94], [4.6, 3.951, -15.054], [4.595, 1.211, -15.093], [7.326, 1.214, -15.058], [7.322, 3.973, -15.085], [1.76, 3.979, -14.974], [1.762, 6.82, -14.974], [7.315, 6.798, -15.008], [1.722, 1.268, -14.899], [3.058, 8.251, -13.202], [0.301, 5.397, -13.23], [0.222, 8.141, -13.097], [8.345, 2.652, -13.035], [3.409, 5.368, -13.398], [4.192, 2.429, -12.848], [5.984, 0.436, -13.012], [6.167, 3.918, -12.894], [1.976, 3.91, -11.885], [6.302, 6.369, -12.39], [2.102, 6.446, -11.566], [1.989, 1.495, -11.533], [8.063, 6.171, -10.47], [8.0, 2.017, -10.442], [4.468, 6.286, -10.439], [4.24, 2.048, -10.245], [1.929, 8.157, -9.847], [7.855, 8.274, -8.8], [8.296, 4.092, -8.799], [4.489, -0.086, -8.663], [4.217, 4.227, -8.782], [6.259, 8.349, -7.022], [6.259, 4.167, -7.326], [2.18, -0.03, -7.352], [2.079, 4.212, -7.432], [6.266, 6.154, -5.862], [6.262, 2.191, -5.856], [2.087, 6.218, -5.96], [2.096, 2.149, -5.996], [8.351, 6.264, -4.326], [0.0, 2.088, -4.326], [4.176, 6.264, -4.326], [4.176, 2.088, -4.326], [0.0, 0.0, -2.748], [0.0, 4.176, -2.748], [4.176, 0.0, -2.748], [4.176, 4.176, -2.748], [6.264, 8.351, -1.374], [6.264, 4.176, -1.374], [2.088, 0.0, -1.374], [2.088, 4.176, -1.374], [6.264, 6.264, 0.0], [6.264, 2.088, 0.0], [2.088, 6.264, 0.0], [2.088, 2.088, 0.0], [8.351, 6.264, 1.579], [0.0, 2.088, 1.579], [4.176, 6.264, 1.579], [4.176, 2.088, 1.579], [0.0, 0.0, 3.158], [0.0, 4.176, 3.158], [4.176, 0.0, 3.158], [4.176, 4.176, 3.158], [6.264, 8.351, 4.531], [6.264, 4.176, 4.531], [2.088, 0.0, 4.531], [2.088, 4.176, 4.531], [6.272, 6.216, 5.98], [6.269, 2.135, 5.962], [2.088, 6.215, 5.89], [2.083, 2.136, 5.911], [4.135, 2.712, 7.469], [4.114, 5.609, 7.466], [0.068, 5.608, 7.473], [0.04, 2.708, 7.488], [3.485, 5.53, 10.083], [0.699, 5.706, 10.098], [3.665, 2.733, 10.115], [0.551, 2.602, 10.131], [3.307, 8.337, 10.081], [6.49, 0.168, 10.124], [6.3, 5.32, 10.141], [2.072, 4.124, 11.543], [4.92, 6.965, 11.541], [7.648, 6.95, 11.72], [4.917, 1.334, 11.738], [2.094, 1.358, 11.733], [2.096, 6.96, 11.738], [4.912, 4.131, 11.762], [7.679, 4.122, 11.77], [7.678, 1.362, 11.861], [3.483, 5.528, 13.605], [0.731, 5.524, 13.625], [3.481, 2.754, 13.628], [0.716, 8.314, 13.651], [3.512, 8.312, 13.63], [6.27, 2.747, 13.64], [6.275, 5.562, 13.625], [0.754, 2.772, 13.66], [6.269, 8.306, 13.68], [4.882, 6.899, 15.497], [4.889, 4.155, 15.478], [4.888, 1.375, 15.511], [2.121, 6.915, 15.488], [2.128, 4.161, 15.528], [2.124, 1.345, 15.529], [7.684, 6.904, 15.504], [7.655, 4.147, 15.514], [7.675, 1.375, 15.509], [3.526, 5.531, 17.432], [3.5, 2.761, 17.423], [3.513, 8.299, 17.406], [0.696, 5.538, 17.424], [0.707, 2.757, 17.391], [0.711, 8.313, 17.389], [6.296, 5.537, 17.439], [6.289, 2.777, 17.431], [6.297, 8.31, 17.394], [2.096, 4.153, 19.31], [2.101, 1.328, 19.262], [2.124, 6.914, 19.278], [7.669, 4.143, 19.369], [7.622, 1.35, 19.332], [7.666, 6.939, 19.349], [4.88, 4.151, 19.311], [4.913, 1.352, 19.269], [4.911, 6.93, 19.31]]}}], "notes_on_the_results": {"notes": ["at electron barriers under 0.19 eV the Fermi level is inside r²SCAN's own conduction band, whose electrons may hold the barrier up", "in its cell the two crystals have mixed, so the interface isn't abrupt: the barrier there is that of the mixed layer found, and not of the contact's own crystal and face, and the interface energy includes the heat of that reaction, as far as this thin cell and short search let it go", "along (001) this ordered alloy is a stack of pure planes, and the search tried only three of each face's four endings, so which parent compound's layer meets the contact, and a surplus of up to a plane, may come from that limit or from only a slight preference"]}, "run_times": ["structure search with the learned potential PET-MAD, 6 runs (126 to 196 atoms): 547 to 1,345 s each on 16 vCPUs (AMD EPYC, Intel Xeon).", "r²SCAN relaxation in our DFT code (126 atoms): 343 s on 16 vCPUs (AMD EPYC).", "r²SCAN single point in our DFT code (126 atoms): 1,079 s on 16 vCPUs (AMD EPYC)."]}